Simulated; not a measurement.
{"formula": "NaFeAmWO6", "space_group": "P2_1", "property": "relaxed structure and formation energy", "method": {"name": "r²SCAN+U (U = 2.5 eV on Fe and 3 eV on W)", "program": "dft", "known_error": "On oxides and halides with a U in our tests, it missed measured formation enthalpies by 0.03 eV per atom and volumes by 1% on average."}, "notes": ["DFT took every step of the relaxation. No distortion of lower symmetry was looked for, except any that an order of spins or orbitals brings, so the crystal may be unstable against one.", "The values with spin–orbit coupling rest on a further run, with no atom moved and the spins started along c. All the others leave it out.", "The hull is built from a list of measured and predicted phases of these elements, in the same method. Most of those were relaxed by a learned potential and then loosely by DFT, which in a few left the potential's cell as it was.", "The energies of the metals with a U, and of O₂, F₂ and Cl₂, each have a shift that is fitted to measured formation enthalpies.", "The density takes Am's mass number as 243.", "A label such as O1 counts that element's sites, in the structure's order.", "Our list of phases has no other structure of this formula, so none was compared.", "Nearly all the compounds of Am from which the hull is built are copies of like elements' compounds, so a missing competing phase is likelier than usual.", "A partly filled 5f shell has several states in r²SCAN, and a calculation can end in one that is up to 0.1 eV per atom above the lowest, with another gap and another ranking of the magnetic orders. In our tests against measurement, r²SCAN bound trivalent americium too weakly, by about 0.8 eV for each Am atom, and tetravalent by 0.4. So it can make americium divalent where it really isn't.", "The moments on americium are the spins alone, without the orbital moment. In trivalent americium, the usual kind, the orbital moment cancels the spin, so americium may really have no moment.", "Americium has no stable isotope, so this crystal is radioactive.", "The formation energy isn't corrected for spin–orbit coupling.", "With spin–orbit coupling a gap in r²SCAN+U is usually too narrow, so it needn't be nearer the real one than the gap without.", "r²SCAN+U can choose the wrong magnetic order, or give one to a crystal that really has none."], "caution": "Some of these results are doubtful; see the notes after them.", "structure": {"cell": {"a": 5.487, "b": 5.485, "c": 7.981, "beta": 90.22}, "sites": [["Na", "2a", 0.2572, 0, 0.4988], ["Fe", "2a", 0.2497, 0.53, 0.2562], ["Am", "2a", 0.2563, 0.0641, 0.0016], ["W", "2a", 0.2411, 0.5226, 0.7349], ["O", "2a", 0.049, 0.2017, 0.2757], ["O", "2a", 0.0822, 0.2197, 0.7215], ["O", "2a", 0.1643, 0.4994, 0.9902], ["O", "2a", 0.3203, 0.5529, 0.515], ["O", "2a", 0.4421, 0.7952, 0.8046], ["O", "2a", 0.4665, 0.8223, 0.2001]], "relaxed_in": "r²SCAN+U (U = 2.5 eV on Fe and 3 eV on W)", "before_relaxation": {"source": "a guess, made by putting other elements into another crystal's structure, with its cell estimated from like compounds, by learned potentials and a fit to DFT's volumes", "left_out_as_compressed": true, "compared_with": "the relaxed cell, which is over 3% larger"}}, "values": {"formation_energy_eV_per_atom": -2.416, "energy_above_hull_meV_per_atom": 7, "band_gap_eV": 0.45, "gap_is_direct": false, "least_direct_gap_eV": 0.53, "density_g_per_cm3": 8.32, "volume_Å3_per_atom": 12.01, "magnetic_order": "ferrimagnetic", "kind_of_order_is_decided_in_this_method": false, "net_moment_μB_per_formula_unit": 2.0, "band_gap_with_spin_orbit_eV": 0.33, "dimensions_of_bonding": 3, "is_polar": true, "nearest_neighbours_Å": {"W–O": 1.82, "Fe–O": 2.05, "Am–O": 2.34, "Na–O": 2.34}, "neighbours": {"Na": "9 O (4 at 2.34 to 2.48 and 5 at 2.82 to 3.05 Å) [1 more O at 3.18 Å]", "Fe": "6 O at 2.05 to 2.18 Å [FeO₆ octahedron, angles 84 to 98°]", "Am": "8 O at 2.34 to 2.63 Å [2 more O at 3.14 to 3.20 Å]", "W": "6 O at 1.82 to 2.09 Å [WO₆ octahedron, uneven bonds, angles 83 to 98°]", "O1 and O2": "1 W at 1.87 to 1.88 Å, 1 Fe at 2.11 to 2.12 Å, 2 Na (1 at 2.36 to 2.38 and 1 at 2.96 to 2.98 Å) and 1 Am at 2.57 to 2.58 Å", "O3": "1 W at 2.09 Å, 1 Fe at 2.18 Å and 2 Am at 2.34 and 2.44 Å", "O4": "1 W at 1.82 Å, 1 Fe at 2.10 Å and 3 Na (1 at 2.34, 1 at 2.48 and 1 at 3.05 Å)", "O5 and O6": "1 W at 1.94 to 2.01 Å, 1 Fe at 2.05 to 2.18 Å, 2 Am at 2.36 to 2.63 Å and 1 Na at 2.82 to 2.87 Å"}, "shortest_distances_of_other_pairs_Å": {"Na–Fe": 3.22, "Na–W": 3.23, "Fe–Am": 3.27, "Am–W": 3.3, "Fe–W": 3.82, "Na–Na": 3.82, "Am–Am": 3.83, "Na–Am": 3.98}, "lowest_mixture_of_other_formulas": [{"formula": "Am2WO6", "space_group": "C2/c", "share_of_atoms": 0.45, "formation_energy_eV_per_atom": -2.968, "structure_is_by_analogy": true}, {"formula": "Na2WO4", "space_group": "Fd-3m", "share_of_atoms": 0.35, "formation_energy_eV_per_atom": -2.284, "structure_is_from": "the Materials Project"}, {"formula": "Fe3O4", "space_group": "Imma", "share_of_atoms": 0.175, "formation_energy_eV_per_atom": -1.65, "structure_is_from": "the Materials Project"}, {"formula": "Fe", "share_of_atoms": 0.025}], "energy_above_that_mixture_meV_per_atom": 7}, "notes_on_the_results": {"notes": ["Through its 9 O, Na shares faces with 1 Fe and 1 W, edges with 4 Na, 3 Fe, 2 Am and 3 W, and corners with 2 Na and 4 Am. Through its 6 O, Fe shares faces with 1 Na and 1 Am, edges with 3 Na and 2 Am, and corners with 1 Am and 6 W. Through its 8 O, Am shares faces with 1 Fe and 1 W, edges with 2 Na, 2 Fe, 2 Am and 2 W, and corners with 4 Na, 1 Fe, 2 Am and 1 W. Through its 6 O, W shares faces with 1 Na and 1 Am, edges with 3 Na and 2 Am, and corners with 6 Fe and 1 Am.", "The formation energy is relative to bcc Na, Fe's fitted energy, distorted double hcp Am (antiferromagnetic in r²SCAN, unlike the real metal), W's fitted energy and O₂'s fitted energy.", "The relaxed crystal is itself among the listed phases, one built by analogy with a form of NaNdFeWO₆.", "The lowest calculated mixture of competing phases rests on the fitted energy of Fe, with which that metal's compounds are usually off by 0.1 eV for each of its atoms, and seldom by over 0.3. Alloys and other metal-rich compounds of Fe are left out in r²SCAN+U, and one of them might lower the mixture.", "The magnetic order is undecided, since the lowest states are too close to rank with confidence.", "Occupations of the d shells' natural orbitals, out of 1 for each spin, with U = 2.5 eV on Fe and 3 eV on W: Fe, majority 1.00 × 2, 0.99 × 3 and minority 0.96, 0.12, 0.09, 0.04 × 2; W, majority 0.40 × 2, 0.35, 0.34, 0.33 and minority 0.39 × 2, 0.36, 0.34, 0.32.", "The electrons with a U may settle in several states, and this is the lowest that a search found in this cell.", "The band gap is indirect, from a point near k = (0.39, 0, −0.03) to the zone-boundary point k = (0.5, 0.5, −0.5). Both edges of the gap belong to the majority spin. The least direct gap within one spin lies at a point near k = (0.38, 0.19, −0.07). r²SCAN puts the filled 5f levels of americium too high and the empty ones too low, so the real gap may be much wider than r²SCAN's, as it was by 1.5 to 2 eV in our tests of three dioxides. Here k is in the reciprocal axes of the conventional cell.", "Spin–orbit coupling changes the gap by at most a third, and on average narrows the direct gaps by under a third of the least one, so the bands are taken not to be inverted by it."]}, "run_times": {"relaxation_and_ground_state": ["r²SCAN+U single point, 5 runs (20 atoms, spin-polarised): from 52 s (24 k-points, light settings) to 4.5 min (36 k-points) on 4 vCPUs (Intel Xeon), summing to 14 min.", "r²SCAN+U single point, 24 runs (spin-polarised): from 51 s (20 atoms, 60 k-points, light settings) to 7.5 min (40 atoms, 32 k-points, light settings) on 16 vCPUs, summing to 69 min.", "r²SCAN+U search for the lowest filling of the orbitals, 2 runs (20 atoms, 12 k-points, spin-polarised, light settings): 65 s to 7.3 min each on 4 vCPUs (Intel Xeon).", "r²SCAN+U relaxation, 4 runs (spin-polarised): from 11 min (20 atoms, 90 k-points, 10 steps) to 18 min (40 atoms, 84 k-points, 7 steps) on 16 vCPUs (Intel Xeon), summing to 60 min.", "r²SCAN+U single point with band energies, 3 runs (20 atoms, spin-polarised): from 57 s (60 k-points, bands at 22 k-points) to 4.0 min (168 k-points, bands at 184 k-points) on 16 vCPUs (Intel Xeon), summing to 8.3 min.", "r²SCAN+U+SOC single point with band energies, 2 runs (20 atoms, 60 k-points): 5.0 min (bands at 22 k-points) and 41 min (with a search for the band edges over many further k-points) on 16 vCPUs.", "Together these used 50 vCPU-hours."]}}